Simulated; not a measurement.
{"formula": "YSe2", "space_group": "Immm", "property": "band gap under pressure", "method": {"name": "r²SCAN+rVV10, from cells of slightly less and more volume with the shape and atoms relaxed, at 0 K", "program": "dft", "known_error": "In our tests of r²SCAN on nine mostly stiff crystals without moments, the gap's dE/d ln V was on average 1.0 eV from the measured one and its dE/dP 7 meV per GPa, though a soft crystal's error per GPa can be many times that."}, "caution": "Some of these results are doubtful; see the notes after them.", "values": {"gap_slope_with_pressure_meV_per_GPa": -92.8, "gap_slope_with_log_volume_eV": 5.15, "least_direct_gap_slope_with_log_volume_eV": 5.25, "hydrostatic_bulk_modulus_GPa": 55.5}, "structure": {"cell": {"a": 4.062, "b": 5.643, "c": 13.27}, "sites": [["Y", "4i", 0, 0, 0.3496], ["Se", "4g", 0, 0.2878, 0], ["Se", "4j", 0.5, 0, 0.2057]], "relaxed_in": "r²SCAN+rVV10", "starting_structure": "a calculated one from the Materials Project"}, "ground_state": {"method": "r²SCAN+rVV10", "program": "dft", "energy_above_hull_meV_per_atom": 41, "band_gap_eV": 0.38, "magnetic_order": "none"}, "notes_on_the_results": {"notes": ["With 1% less and more volume (steps of 0.01 in ln V), and the shape and atoms relaxed, the pressure changes by +0.57 and −0.54 GPa, which is a bulk modulus of 55.5 GPa. Each 1% of volume changes a by 0.33%, b by 0.33% and c by 0.34%.", "The r²SCAN+rVV10 gap changes by −52 meV when squeezed and by +51 meV when stretched, so dE/d ln V is 5.15 eV and dE/dP is −92.8 meV per GPa.", "The least direct gap changes by −53 meV when squeezed and by +52 meV when stretched, so its dE/d ln V is 5.25 eV and its dE/dP is −94.6 meV per GPa.", "Its elastic constants didn't settle whether the structure is mechanically stable, and these results are for it with its symmetry kept.", "The remaining notes are on the crystal's structure and ground state.", "Another structure of this formula, one built by analogy with a form of PmSe₂, in space group P2_1/c, lies 29 meV per atom below the crystal.", "In r²SCAN+rVV10, a gap as narrow as this crystal's is often half the real one, or less."]}, "run_times": {"this_property": ["r²SCAN+rVV10 relaxation in a fixed cell, 6 runs (6 atoms, 240 k-points): from 6 s (3 steps) to 9 s (5 steps) on 16 vCPUs (AMD EPYC), summing to 46 s.", "r²SCAN+rVV10 single point with band energies, 3 runs (6 atoms, 160 k-points, bands at 61 k-points): 10 s each on 4 vCPUs (Intel Xeon), summing to 30 s.", "Together these used 14 vCPU-minutes."]}}